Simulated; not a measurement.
{"formula": "Ba6Bi3O", "space_group": "Cmc2_1", "property": "surface energy and work function", "of": {"face": "(1 1 0)", "termination": "Ba, with Bi at 0.27 Å and Ba at 0.67 Å beneath it as cut"}, "method": {"name": "r²SCAN+rVV10 on a slab", "program": "dft", "known_error": "In our r²SCAN tests on four faces of Fe and Ni, work functions were 0.25 to 1.0 eV too low, and Fe's mean surface energy matched measurement; other magnets' are untested."}, "notes": ["The slab was started in the crystal's magnetic order, and no other was tried at the face.", "The surface stress is rough: in our test on one face of a metal, it went from 0.8 to 1.9 N/m with the mesh and the thickness.", "The cut breaks 9.3 Ba–Bi (3.54 to 3.77 Å) bonds per nm², for the two new faces together.", "The slab is bare and stoichiometric. A learned potential (PET-OMat) chose its cut and starting positions, from which r²SCAN+rVV10 relaxed it, with its middle held. A reconstruction may have been missed, and no other thickness was tried.", "The values leave out spin–orbit coupling.", "The remaining notes are on the crystal's structure and ground state.", "r²SCAN+rVV10 can give a metal moments that are too large, or that the real one lacks, and can choose the wrong order."], "caution": "The crystal's structure or ground state is in some doubt; see the notes after the results.", "values": {"surface_energy_J_per_m2": 0.56, "work_function_eV": 2.81, "tensile_surface_stress_averaged_over_directions_N_per_m": 0.4, "outer_atoms_move_out_from_slab_middle_A": {"Ba": -0.21}}, "structure": {"cell": {"a": 13.512, "b": 16.732, "c": 8.026}, "sites": [["Ba", "4a", 0, 0.0478, 0], ["Ba", "4a", 0, 0.2126, 0.4359], ["Ba", "8b", 0.1459, 0.2569, 0.9859], ["Ba", "8b", 0.1534, 0.4836, 0.4377], ["Bi", "4a", 0, 0.3767, 0.7173], ["Bi", "8b", 0.1783, 0.105, 0.6691], ["O", "4a", 0, 0.1859, 0.1195]], "relaxed_in": "r²SCAN+rVV10", "starting_structure": "a calculated one from the Alexandria database", "slab": {"atoms": 20, "thickness_A": 10.5, "surface_cell": {"a": 8.03, "b": 10.75, "gamma": 90.0}}}, "ground_state": {"method": "r²SCAN+rVV10", "program": "dft", "energy_above_hull_meV_per_atom": 120, "magnetic_order": "ferromagnetic", "kind_of_order_is_decided_in_this_method": false}, "notes_on_the_results": {"notes": ["Another cut of this face gives 0.45 J/m².", "The remaining notes are on the crystal's structure and ground state.", "The magnetic order is undecided, since a rougher run with opposed spins, which are slight within the atomic spheres, ended near or below parallel spins and wasn't followed up."]}, "run_times": {"this_property": ["The learned potential PET-OMat, first guess at the structure, which DFT may not use (20 atoms): 10 s on 4 vCPUs (AMD EPYC).", "The learned potential PET-OMat, screening and relaxations of candidate slabs, 3 runs (at most 96 atoms): from 32 s (1 face) to 4.7 min (13 faces) on 16 vCPUs, summing to 6.9 min.", "r²SCAN+rVV10 relaxation in a fixed cell, 2 runs (60 atoms, 8 k-points, spin-polarised, cell with vacuum, 6 steps): 10 to 16 min each on 32 vCPUs (AMD EPYC).", "r²SCAN+rVV10 relaxation in a fixed cell, 6 runs (spin-polarised, cell with vacuum): from 1.9 min (20 atoms, 20 k-points, 5 steps) to 3.7 min (40 atoms, 15 k-points, 6 steps) on 16 vCPUs (AMD EPYC), summing to 17 min.", "r²SCAN+rVV10 single point, 3 runs (60 atoms, 18 k-points, spin-polarised, cell with vacuum): 7.5 to 11 min each on 32 vCPUs (AMD EPYC), summing to 29 min.", "r²SCAN+rVV10 single point, 7 runs (spin-polarised): from 94 s (20 atoms, 42 k-points, cell with vacuum) to 5.7 min (20 atoms, 270 k-points) on 16 vCPUs (AMD EPYC), summing to 23 min.", "Together these used 42 vCPU-hours.", "These runs were for 6 cuts of its faces together."]}}